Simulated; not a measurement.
{"formula": "Nb9WO25", "space_group": "P4/n", "property": "band gap", "method": {"name": "HSE06, without phonons or spin–orbit coupling", "program": "dft", "known_error": "We have no test on such magnets, and in our tests on 44 magnetic insulators of 3d metals HSE06 missed the measured gap by 0.7 eV on average."}, "notes": ["Whether the gap is direct is left open, since the calculated cell is nearly 2 copies of a smaller one, whose bands it folds together.", "HSE06 with spin–orbit coupling isn't set up here for magnets.", "Spin–orbit coupling, which is left out, may change this gap.", "An atomic sphere holds only a third to three quarters of a 4d or 5d ion's spin.", "The remaining notes are on the crystal's structure and ground state.", "r²SCAN+U can choose the wrong magnetic order, or give one to a crystal that really has none."], "caution": "Some of these results are doubtful; see the notes after them.", "values": {"band_gap_eV": 0.12, "gap_type": null, "least_direct_gap_eV": null, "band_gap_with_spin_orbit_eV": null, "sizes_of_the_largest_moments_within_atomic_spheres_μB": {"Nb": 0.17}}, "structure": {"origin_choice": 2, "cell": {"a": 15.907, "c": 3.821}, "sites": [["Nb", "2c", 0.25, 0.25, 0.2733], ["Nb", "8g", 0.029, 0.1532, 0.2458], ["Nb", "8g", 0.0667, 0.6257, 0.7427], ["W", "2a", 0.25, 0.75, 0], ["O", "2c", 0.25, 0.25, 0.7526], ["O", "8g", 0.0022, 0.8611, 0.2528], ["O", "8g", 0.0286, 0.7343, 0.7488], ["O", "8g", 0.037, 0.4269, 0.2508], ["O", "8g", 0.091, 0.6014, 0.2464], ["O", "8g", 0.1327, 0.2002, 0.2475], ["O", "8g", 0.1759, 0.8073, 0.2532]], "relaxed_in": "r²SCAN+U (U = 3 eV on W)", "starting_structure": "a guess, made by putting other elements into another crystal's structure, and relaxing or resizing it with learned potentials"}, "ground_state": {"method": "r²SCAN+U", "program": "dft", "energy_above_hull_meV_per_atom": 0, "band_gap_eV": 0.0, "band_gap_with_spin_orbit_eV": 0.0, "magnetic_order": "ferromagnetic", "kind_of_order_is_decided_in_this_method": false}, "notes_on_the_results": {"notes": ["HSE06 can hold up moments and open a false gap in a compound of a 4d or 5d metal that is really a metal, as many ruthenates and molybdates are.", "The remaining notes are on the crystal's structure and ground state.", "The lowest calculated mixture of competing phases rests on the fitted energy of W, with which that metal's compounds are usually off by 0.1 eV for each of its atoms, and seldom by over 0.3. Alloys and other metal-rich compounds of W are left out in r²SCAN+U, and one of them might lower the mixture.", "The magnetic order is undecided, since a rougher run with opposed spins, which are slight within the atomic spheres, ended near or below parallel spins and wasn't followed up.", "The ground state's Fermi level lies about 0.2 eV above a gap of about 2.7 eV, with 2 electrons between them for every 70 atoms. A functional without exact exchange, or a high symmetry, can spread out a carrier that the real crystal traps.", "The crystal comes out as a metal with its U, which suits insulators: a U favours moments, and an order of charges or orbitals that would open a gap can be missed."]}, "run_times": {"this_property": ["HSE06 single point with band energies, 4 runs (70 atoms, 6 k-points, bands at 3 k-points, spin-polarised): 84 s to 2.7 min each on 32 vCPUs (Intel Xeon), summing to 8.4 min.", "PBEsol+U single point, 2 runs (70 atoms, 4 k-points, spin-polarised): 33 to 37 s each on 4 vCPUs (Intel Xeon).", "PBEsol+U search for the lowest filling of the orbitals (70 atoms, 4 k-points, spin-polarised, light settings): 2.9 min on 4 vCPUs (Intel Xeon).", "Together these used 4.8 vCPU-hours."]}}